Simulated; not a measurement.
{"formula": "Y6CSe2", "space_group": "P2_1/c", "property": "Bader charges", "method": {"name": "r²SCAN+rVV10, with Bader's analysis of the density", "program": "our DFT code", "known_error": "In our tests on over 100 crystals, our DFT code's and VASP's mean charges of an element differed by 0.01 e in the median, and by about 0.3 e at most, in perchlorates, where our DFT code's match a calculation with all the electrons."}, "notes": ["Sites are numbered by element in the order of the structure's list, and are given only where an element's atoms differ by 0.05 e or more.", "A Bader charge is not an oxidation state: in a salt it's usually smaller, and in an alloy it also counts how the atoms share the space.", "Our own script averages the atoms' charges, and gives any maximum of the density on a bond between two like atoms of a non-metal or metalloid to those atoms."], "caution": "Some of these results are doubtful; see the notes after them.", "structure": {"cell": {"a": 6.491, "b": 7.157, "c": 11.092, "beta": 119.82}, "sites": [["Y", "4e", 0.0796, 0.0354, 0.239], ["Y", "4e", 0.2098, 0.6998, 0.065], ["Y", "4e", 0.3709, 0.1845, 0.0516], ["C", "2a", 0, 0, 0], ["Se", "4e", 0.3414, 0.1236, 0.7776]], "relaxed_in": "r²SCAN+rVV10", "starting_structure": "a calculated one from the Alexandria database"}, "values": {"mean_charges_e": null}, "ground_state": {"method": "r²SCAN+rVV10", "program": "our DFT code", "energy_above_hull_meV_per_atom": 115, "magnetic_order": "ferromagnetic", "kind_of_order_is_decided_in_this_method": false}, "notes_on_the_results": {"notes": ["A run for this analysis departs from the ground state's: a moment differs by 3.18 μB. So one of the two isn't converged, or they are in different states. For that reason its figures, which follow, don't count as the crystal's values.", "Bader charges, in e, as each element's mean: Y +1.01, C −2.42 and Se −1.82.", "Where an element's atoms differ, their charges by site are: Y1 +0.99, Y2 +0.78 and Y3 +1.25.", "The atoms' regions have mean volumes, in Å³, of: Y 23.3, C 20.4 and Se 31.7.", "The remaining notes are on the crystal's structure and ground state.", "The magnetic order is undecided, since a rougher run with opposed spins, which are slight within the atomic spheres, ended near or below parallel spins and wasn't followed up. DFT often gives a metal weak moments that the real one lacks, so this one's may not be real."]}, "run_times": {"this_property": ["Our DFT code, r²SCAN+rVV10 single point with Bader charges (18 atoms, 192 k-points, spin-polarised): 32 min on 16 vCPUs (Intel Xeon)."]}}